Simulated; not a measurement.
{"formula": "Zr2Ta4In3C3", "space_group": "C2/c", "property": "plasma frequency and Fermi velocity", "method": {"name": "r²SCAN", "program": "The DFT code and BoltzTraP2 26.3.1", "known_error": "In our tests on 28 metals, its plasma frequencies missed the measured ones by 13% in the median and were mostly too high, most of all in the magnets Fe and FeSn, at 1.7 and 2.6 times the measured."}, "notes": ["BoltzTraP2 interpolated the bands from 3282 irreducible k-points. The sums over the Fermi surface are at 300 K, without spin–orbit coupling. The plasma frequency is Drude's, unscreened. All electrons are taken to have one mean free path λ, which isn't calculated. Correlations that make electrons heavier are left out."], "structure": {"cell": {"a": 9.63, "b": 5.553, "c": 14.974, "beta": 102.51}, "sites": [["Zr", "8f", 0.0496, 0.0812, 0.9079], ["Ta", "8f", 0.1102, 0.4101, 0.0799], ["Ta", "8f", 0.2263, 0.4195, 0.4199], ["In", "4e", 0, 0.555, 0.25], ["In", "8f", 0.1813, 0.0968, 0.2516], ["C", "4c", 0.25, 0.25, 0], ["C", "8f", 0.0856, 0.2562, 0.4999]], "relaxed_in": "r²SCAN", "starting_structure": "a calculated one from the Open Quantum Materials Database"}, "values": {"plasma_frequency_eV": 3.03, "rms_fermi_velocity_1e5_m_per_s": 4.52, "resistivity_times_mean_free_path_1e-16_ohm_m2": 26.0, "lowest_plasma_frequency_eV": 2.17, "highest_plasma_frequency_eV": 3.44, "resistivity_times_mean_free_path_along_best_axis_1e-16_ohm_m2": 20.8, "resistivity_times_mean_free_path_along_worst_axis_1e-16_ohm_m2": 45.1}, "ground_state": {"method": "r²SCAN", "program": "dft", "energy_above_hull_meV_per_atom": 21, "magnetic_order": "none"}, "notes_on_the_results": {"notes": ["The plasma frequency is 3.44 eV at 2° from a, 3.32 along b and 2.17 at 2° from the normal to the ab plane, with a root mean square of 3.03. On their own k-mesh, these sums have 0.28 states per eV and atom at the Fermi level.", "The resistivity times λ is 20.8 × 10⁻¹⁶ Ω m² at 2° from a, 22.1 along b and 45.1 at 2° from the normal to the ab plane, with a harmonic mean of 26.0."]}, "run_times": {"this_property": ["r²SCAN single point with band energies, 13 runs (24 atoms, 120 k-points): from 29 s (bands at 61 k-points) to 2.9 min (bands at 820 k-points) on 16 vCPUs (Intel Xeon), summing to 24 min.", "BoltzTraP2, band interpolation and Boltzmann transport, 4 runs (24 atoms, 9 bands): from 2 s (61 irreducible k-points) to 8 s (1,214 irreducible k-points) on 4 vCPUs (AMD EPYC), summing to 16 s.", "BoltzTraP2, band interpolation and Boltzmann transport (24 atoms, 9 bands, 3,282 irreducible k-points): 38 s on 32 vCPUs (AMD EPYC).", "Together these used 6.7 vCPU-hours."]}}